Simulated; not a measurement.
{"step": "Ta(NH)I3* → TaI3* + NH*", "face": "ε-TaN(10-11)", "about": "Part of a network of reactions for the thermal atomic layer deposition of TaN on itself. The slab was cut from the crystal at rev-vdW-DF2's lattice (a = 5.210, c = 2.913 Å), and is 9.2 Å thick, with its lowest 58% of atoms held and N outermost. In rev-vdW-DF2 it had the lowest surface energy of 12 endings with the film's own formula, of 4 low-index faces that aren't polar, each in its smallest cell. In rev-vdW-DF2's tests of this slab with Cl, CO and an adatom, a finer k-mesh than the energies' moved an energy of adsorption by up to 0.02 eV (0.7%), a wider cell (where the site was the same) by 0.006 eV (0.3%), and more held layers by 0.03 eV (1.1%), where the percentages are of those energies' mean size. Vibrations are taken on a rigid slab, so by the reduced mass the stretch of a bond to one of its N, other than H's, can be a quarter or more too low. The film is taken to be this form of the crystal, though it may grow in another, or be amorphous.", "method": "Plane-wave PAW DFT in our DFT code. rev-vdW-DF2 made the structures and vibrations, from starts that learned potentials proposed, and r²SCAN+rVV10, optB88-vdW and RPBE are single points on those structures. optB88-vdW is close kin to rev-vdW-DF2, so their agreement shows little, and RPBE has no dispersion, so it binds large fragments too weakly. A star marks what is adsorbed. Each fragment is alone in its cell on a clean face, where a film that grows is crowded and rough. Energies are electronic, with no zero-point energy unless they say so. The slab is Ta48N48, with its lowest 56 atoms held, in a cell of 1.12 nm² by 25 Å, with a dipole correction. Its k-mesh is 2×2 shifted for structures and 3×3 shifted for energies, which are extrapolated from a Gaussian smearing of 0.2 eV. Each energy had a search for lower electronic states. rev-vdW-DF2's also tested for a magnet, and the other methods have spin only where it found one. Wavenumbers are with the slab held still, so by the reduced mass the stretch of a bond to one of its atoms is too low, by up to about half where that atom is much the lighter. Reactants and products are each at their lowest found, and apart, from runs that aren't among those timed here. Atoms count as bonded within 1.22 times the sum of their covalent radii plus 0.1 Å, and hollows of different stacking aren't told apart.", "search": "The learned potential PET-MAD began 18 scans and 40 guesses with the bonds half made, and refined the lowest, which it also tried at 24 other places. Another learned potential climbed from 32 copies of the lowest tops. DFT tried 1 of the lowest paths, and a lower one may exist. Moves between sites and conformers are taken to be faster than the step. One calculator jumped between all these structures, which is the likely cause of any warning on its trajectory's energy.", "known_errors": ["Against 15 barriers of small molecules on Ru, Rh, Ir and NiAl, derived from measurements (three are those of functionals that match molecular beams, one of them RPBE), the mean absolute error was 0.41 eV (46% of the mean size) in rev-vdW-DF2, 0.50 (55%) in r²SCAN+rVV10, 0.35 (39%) in optB88-vdW and 0.16 (18%) in RPBE. On average rev-vdW-DF2 put the 7 from the gas 0.56 eV (77%) too low, the 5 splittings on the surface 0.29 eV (31%) too low and the 3 recombinations 0.28 eV (22%) too high. In rev-vdW-DF2, 29 differences between them of over 0.2 eV (0.87 on average) were 58% off, and 86% had the right sign. So rev-vdW-DF2 missed our pass mark (0.2 eV and 25%, with differences under 50% off and 85% right in sign). RPBE met it. Trends between faces are barely tested. No measured case had a halogen, a precursor or a large ligand, or was on Mo or a silicide.", "In all 26 whole reactions that were checked against tabulated enthalpies (of metal halides, carbonyls and RuO₄), all four methods put the way from the gaseous precursor to the film too far uphill, by a mean 1.6 to 1.9 eV a molecule (47% to 57% of the mean size). Their spread doesn't show this error, and how it's shared among the steps is unknown.", "A random 162 steps were searched again on PET-MAD alone, about three times as hard and from another seed. In rev-vdW-DF2 its top was over 0.1 eV lower (about 14% of a typical barrier) in 24, and that much higher in 11. Only 10 of the lower ones were converged saddles that lead to the products, and those were at most 0.5 eV lower.", "As a test of the program alone, VASP made r²SCAN+rVV10 single points on the same structures for 1099 steps of smaller fragments without spin. Its barriers differed from our DFT code's by a mean 0.004 eV (0.6% of their mean size), and by at most 0.03."], "outcome": "On the lowest proposed path DFT couldn't converge this step's saddle, so the barrier is only an estimate, which may be too high or too low. The top is no stationary point: DFT relaxed it with its reacting coordinates held where PET-MAD's path was highest, and with springs on any other bond within the adsorbate that was about to part. ", "reaction_energy_eV": {"rev-vdW-DF2": -1.36, "r²SCAN+rVV10": -1.44, "optB88-vdW": -1.25, "RPBE": -0.87, "range": "0.57 eV, 46% of their mean size (0.19 eV without RPBE)", "signs": "agree"}, "in_rev-vdW-DF2": {"apart": {"Ta(NH)I3*": "Ta to 1 N and 2 Ta; I to 2 Ta; N to 1 Ta", "TaI3*": "Ta to 2 N and 4 Ta; I to 1 Ta; I to 2 Ta (×2)", "NH*": "N to 3 Ta"}, "at_the_top": {"bonds_to_the_slab_Å": {"Ta1–N(s)": [2.05, 2.14], "Ta1–Ta(s)": [2.65, 3.17, 3.44, 3.49, 3.62], "I2–Ta(s)": [2.97, 3.37], "I4–Ta(s)": [2.87], "N5–Ta(s)": [2.1, 2.15, 2.72]}, "own_bonds_Å": {"Ta1–I2": 2.91, "Ta1–I3": 2.77, "Ta1–I4": 2.88, "N5–H6": 1.03}, "bader_charge_e": -0.94, "bader_charges_e": {"Ta1": 1.55, "I2": -0.48, "I3": -0.51, "I4": -0.47, "N5": -1.4, "H6": 0.38}, "work_function_eV": {"clean": 4.28, "with_it": 4.76}, "d_band_centre_of_the_bonded_atoms_when_clean_eV": 0.94, "largest_move_of_a_slab_atom_Å": 0.2, "wavenumbers_cm-1": "25i 29 37 39 45 65 95 104 116 118 142 159 195 364 549 717 798 3332", "structure_Å": "Ta1 0.00 0.00 1.07; I2 2.03 1.94 1.84; I3 0.24 -1.40 3.45; I4 -2.27 1.37 2.20; N5 2.45 -1.99 0.57; H6 2.44 -2.18 1.58; Ta(s) -1.08 -0.24 -1.35; Ta(s) 0.97 -2.81 -0.77; Ta(s) 0.84 2.40 -0.84; N(s) 0.97 0.33 -0.81; Ta(s) 3.06 -0.28 -0.47; Ta(s) -2.23 2.39 -0.48; N(s) -0.62 -1.73 0.17; Ta(s) 4.31 -2.85 -1.22"}}, "notes": ["In rev-vdW-DF2, r²SCAN+rVV10, optB88-vdW, RPBE the top lies below the reactants or the products, so the barrier is at least the rise to the higher of those."], "doubts": ["Some of these results are doubtful; see the notes after them."], "notes_on_the_results": {"doubts": ["Ta(NH)I3* has a pose 1.19 eV lower in rev-vdW-DF2 that counts as broken, though its Ta–I distance is only 3.69 Å, so its energy depends on where a bond is taken to end."]}, "run_times": ["a search for a fragment's poses with the learned potential PET-MAD (102 atoms): 964 s on 16 vCPUs (Intel Xeon).", "a search for a step's saddles with the learned potential PET-MAD (102 atoms): 2,447 s on 16 vCPUs (Intel Xeon).", "rev-vdW-DF2 search for a saddle and its ends in our DFT code, with the learned potential PET-MAD choosing the steps, 2 runs (102 atoms): 1,869 to 2,268 s each on 16 vCPUs (Intel Xeon).", "rev-vdW-DF2 relaxation of a slab in our DFT code (96 atoms): 72 s on 16 vCPUs (AMD EPYC).", "rev-vdW-DF2 single point on a slab in our DFT code, with a search for lower electronic states, 3 runs (96 to 102 atoms): 51 to 1,028 s each on 16 vCPUs (Intel Xeon).", "r²SCAN+rVV10 single point on a slab in our DFT code, with a search for lower electronic states, 2 runs (96 to 102 atoms): 244 to 514 s each on 16 vCPUs (AMD EPYC, Intel Xeon).", "optB88-vdW single point on a slab in our DFT code, with a search for lower electronic states, 2 runs (96 to 102 atoms): 78 to 305 s each on 16 vCPUs (AMD EPYC, Intel Xeon).", "RPBE single point on a slab in our DFT code, with a search for lower electronic states, 2 runs (96 to 102 atoms): 153 to 168 s each on 16 vCPUs (Intel Xeon).", "searches for saddles and their ends with a learned potential, and not DFT (102 atoms): 35 s on one shared H100.", "rev-vdW-DF2 force constants of an adsorbate by finite differences in our DFT code (102 atoms): 967 s on 16 vCPUs (AMD EPYC)."]}